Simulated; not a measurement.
{"material": "Au(111) on V-ended V₃Si(001) (A15 structure)", "family": "metal films on silicides and a germanide", "design": {"metal": "Au(111)", "substrate": "V3Si(001):V"}, "interface": "Au(111) on V-ended V₃Si(001) (A15 structure)", "metal_structure": "fcc", "model": "A clean film on a clean face, at 0 K. It is strained to a common cell with at least six of its atoms to a layer, and never to a smaller one or a multiple of that, even where the two lattices match, so it usually meets the face at many different sites. The work of adhesion is the work to part them, or twice the metal's surface energy if that is less. The contact angle follows from it by the Young–Dupré equation.", "method": "r²SCAN+rVV10 with PAW at 450 eV, in the DFT code. The learned potential PET-MAD searched for the face's reconstruction and the film's placing, and DFT relaxed the lowest that it found, with the ceramic's lower half held and the film's outer layers rigid. There is no dipole correction. Each material's crystal and surface energy, and an insulator's band edges, were calculated once beforehand, and aren't among this design's timed runs.", "check_against_measurements": {"summary": "No measurement of wetting was found for these crystals, so the values are unchecked. On insulating oxides and halides, the same method's changes were 0.73 J/m² off, against 0.84 for predicting none.", "properties": {}}, "warnings": ["This face's ending names its highest atoms, or an ionic crystal's highest cation, which needn't make up its whole outer plane."], "caution": "Some of these results are doubtful; see the notes after them.", "work_of_adhesion_J_per_m2": 2.45, "work_to_part_J_per_m2": 3.33, "work_to_part_before_sides_relax_J_per_m2": 4.28, "work_to_part_by_PET_MAD_J_per_m2": 2.63, "given_back_as_sides_relax_J_per_m2": {"film": 0.79, "ceramic": 0.17}, "contact_angle_degrees": 0, "metal_surface_energy_J_per_m2": 1.22, "ceramic_surface_energy_mean_of_both_faces_J_per_m2": 2.97, "first_layer_above_highest_ceramic_atom_angstrom": 1.41, "first_layer_to_nearest_ceramic_atom": {"Au–V": {"least_angstrom": 2.59, "mean_angstrom": 2.69, "film_atoms": 15, "film_atoms_near_the_least": 15, "near_means_within_angstrom": 0.35}, "Au–Si": {"least_angstrom": 2.46, "mean_angstrom": 3.51, "film_atoms": 15, "film_atoms_near_the_least": 5, "near_means_within_angstrom": 0.35}}, "in_the_top_angstrom_of_a_cell_of_the_bare_face": "1 V", "area_angstrom2": 109.0, "film_principal_strains": [0.0184, -0.0201], "angle_as_laid_between_film_shortest_in_plane_bond_and_face_shortest_repeat_degrees": 12.5, "k_mesh": [3, 3, 1], "crystals": ["V₃Si is indexed in Pm-3n, with a = 4.668 Å, as DFT relaxed it. It started from the Crystallography Open Database's entry 2300555, which PET-MAD relaxed first."], "structure_relaxed_by_PET_MAD": {"cell_angstrom": [[4.668, 9.337, 0.0], [-9.337, 4.668, 0.0], [0.0, 0.0, 28.4]], "elements": ["V", "V", "V", "V", "V", "V", "V", "V", "V", "V", "Si", "Si", "Si", "Si", "Si", "V", "V", "V", "V", "V", "V", "V", "V", "V", "V", "V", "V", "V", "V", "V", "Si", "Si", "Si", "Si", "Si", "V", "V", "V", "V", "V", "V", "V", "V", "V", "V", "V", "V", "V", "V", "V", "Si", "Si", "Si", "Si", "Si", "V", "V", "V", "V", "V", "V", "V", "V", "V", "V", "V", "V", "V", "V", "V", "Si", "Si", "Si", "Si", "Si", "V", "V", "V", "V", "V", "Au", "Au", "Au", "Au", "Au", "Au", "Au", "Au", "Au", "Au", "Au", "Au", "Au", "Au", "Au", "Au", "Au", "Au", "Au", "Au", "Au", "Au", "Au", "Au", "Au", "Au", "Au", "Au", "Au", "Au", "Au", "Au", "Au", "Au", "Au", "Au", "Au", "Au", "Au", "Au", "Au", "Au", "Au", "Au", "Au", "Au", "Au", "Au", "Au", "Au", "Au", "Au", "Au", "Au", "Au", "Au", "Au", "Au", "Au", "Au"], "positions_angstrom": [[-2.335, 8.184, 5.627], [-7.003, 3.515, 5.627], [-7.003, 8.184, 5.627], [2.333, 8.184, 5.627], [-2.335, 3.515, 5.627], [-2.335, 5.821, 5.628], [-2.335, 10.489, 5.628], [-7.004, 5.821, 5.628], [2.333, 5.821, 5.628], [2.333, 10.489, 5.628], [-4.669, 4.668, 5.5], [-4.669, 9.337, 5.5], [4.667, 9.337, 5.5], [-0.001, 4.668, 5.5], [-0.001, 9.337, 5.5], [-4.67, 7.003, 6.493], [-4.67, 11.671, 6.493], [-0.001, 2.334, 6.493], [-0.001, 7.003, 6.493], [-0.001, 11.671, 6.493], [-3.498, 4.668, 7.821], [-3.498, 9.337, 7.821], [-8.166, 4.668, 7.821], [1.17, 4.668, 7.821], [1.17, 9.337, 7.821], [-1.171, 4.668, 7.821], [-1.171, 9.336, 7.821], [-5.84, 4.668, 7.821], [-5.84, 9.336, 7.821], [3.497, 9.336, 7.821], [-2.335, 7.002, 7.857], [-2.335, 11.671, 7.857], [-7.003, 7.002, 7.857], [2.334, 7.002, 7.857], [-2.335, 2.334, 7.857], [-4.668, 7.003, 8.978], [-4.668, 11.671, 8.978], [0.0, 2.334, 8.978], [0.0, 7.003, 8.978], [-4.668, 2.334, 8.978], [-2.332, 8.167, 10.117], [-7.005, 3.515, 10.169], [-7.012, 8.168, 10.143], [2.34, 8.174, 10.144], [-2.332, 3.5, 10.188], [-2.331, 5.822, 10.169], [-2.337, 10.508, 10.132], [-7.004, 5.833, 10.18], [2.322, 5.835, 10.144], [-2.332, 1.174, 10.157], [-4.667, 4.666, 10.199], [-4.67, 9.336, 10.092], [-0.003, 0.011, 10.192], [-0.0, 4.656, 10.2], [-0.008, 9.34, 10.111], [-4.669, 6.988, 11.416], [-4.678, 11.693, 11.412], [-0.004, 2.333, 11.477], [0.017, 6.989, 11.404], [-4.668, 2.348, 11.432], [-3.532, 4.667, 12.582], [-3.528, 9.314, 12.324], [-8.237, 4.663, 12.564], [1.178, 4.688, 12.559], [1.129, 9.34, 12.341], [-1.092, 4.689, 12.592], [-1.14, 9.338, 12.389], [-5.79, 4.686, 12.57], [-5.801, 9.343, 12.321], [3.5, 9.33, 12.544], [-2.32, 7.032, 12.393], [-2.349, 11.658, 12.407], [-7.002, 7.03, 12.423], [2.338, 7.008, 12.44], [-2.332, 2.326, 12.458], [-4.627, 7.188, 13.719], [-4.697, 11.417, 13.719], [0.025, 2.376, 13.795], [0.019, 7.233, 13.689], [-4.697, 2.242, 13.732], [-4.862, 14.005, 15.087], [-4.468, 11.348, 16.263], [-1.637, 18.372, 14.905], [-2.309, 15.535, 14.802], [-6.939, 17.221, 14.87], [-7.66, 14.42, 14.899], [-7.077, 11.717, 15.119], [-4.448, 18.788, 15.128], [-9.303, 18.711, 15.218], [-9.752, 15.753, 16.237], [-9.965, 12.753, 16.006], [-6.944, 20.142, 14.757], [-2.372, 12.672, 14.759], [-11.814, 14.462, 14.698], [-8.704, 21.914, 16.133], [-3.732, 15.788, 17.169], [-4.142, 13.233, 18.21], [-4.969, 9.641, 18.212], [-1.098, 16.288, 18.083], [-5.755, 17.671, 17.514], [-6.352, 14.834, 17.583], [-6.829, 11.922, 17.97], [-2.98, 18.433, 17.709], [-7.922, 19.543, 17.76], [-8.3, 16.81, 18.234], [-8.906, 13.919, 18.23], [-4.976, 20.296, 18.105], [-10.716, 18.287, 17.769], [-11.648, 15.674, 18.14], [-11.719, 12.895, 18.248], [-2.296, 16.941, 20.532], [-2.919, 14.14, 20.532], [-3.541, 11.339, 20.532], [-4.164, 8.538, 20.532], [-4.475, 18.808, 20.532], [-5.097, 16.008, 20.532], [-5.72, 13.206, 20.532], [-6.342, 10.405, 20.532], [-6.654, 20.676, 20.532], [-7.276, 17.875, 20.532], [-7.898, 15.074, 20.532], [-8.521, 12.273, 20.532], [-9.454, 19.742, 20.532], [-10.077, 16.941, 20.532], [-10.699, 14.14, 20.532], [-4.579, 14.451, 22.9], [-5.201, 11.65, 22.9], [-1.155, 18.186, 22.9], [-1.778, 15.385, 22.9], [-6.757, 16.319, 22.9], [-7.38, 13.518, 22.9], [-8.002, 10.717, 22.9], [-3.956, 17.252, 22.9], [-8.936, 18.186, 22.9], [-9.558, 15.385, 22.9], [-10.181, 12.584, 22.9], [-6.135, 19.12, 22.9], [-2.4, 12.584, 22.9], [-12.359, 14.451, 22.9], [-8.313, 20.987, 22.9]]}, "structure_relaxed_by_DFT": {"cell_angstrom": [[4.668, 9.337, 0.0], [-9.337, 4.668, 0.0], [0.0, 0.0, 28.4]], "elements": ["V", "V", "V", "V", "V", "V", "V", "V", "V", "V", "Si", "Si", "Si", "Si", "Si", "V", "V", "V", "V", "V", "V", "V", "V", "V", "V", "V", "V", "V", "V", "V", "Si", "Si", "Si", "Si", "Si", "V", "V", "V", "V", "V", "V", "V", "V", "V", "V", "V", "V", "V", "V", "V", "Si", "Si", "Si", "Si", "Si", "V", "V", "V", "V", "V", "V", "V", "V", "V", "V", "V", "V", "V", "V", "V", "Si", "Si", "Si", "Si", "Si", "V", "V", "V", "V", "V", "Au", "Au", "Au", "Au", "Au", "Au", "Au", "Au", "Au", "Au", "Au", "Au", "Au", "Au", "Au", "Au", "Au", "Au", "Au", "Au", "Au", "Au", "Au", "Au", "Au", "Au", "Au", "Au", "Au", "Au", "Au", "Au", "Au", "Au", "Au", "Au", "Au", "Au", "Au", "Au", "Au", "Au", "Au", "Au", "Au", "Au", "Au", "Au", "Au", "Au", "Au", "Au", "Au", "Au", "Au", "Au", "Au", "Au", "Au", "Au"], "positions_angstrom": [[-2.335, 8.184, 5.627], [-7.003, 3.515, 5.627], [-7.003, 8.184, 5.627], [2.333, 8.184, 5.627], [-2.335, 3.515, 5.627], [-2.335, 5.821, 5.628], [-2.335, 10.489, 5.628], [-7.004, 5.821, 5.628], [2.333, 5.821, 5.628], [2.333, 10.489, 5.628], [-4.669, 4.668, 5.5], [-4.669, 9.337, 5.5], [4.667, 9.337, 5.5], [-0.001, 4.668, 5.5], [-0.001, 9.337, 5.5], [-4.67, 7.003, 6.493], [-4.67, 11.671, 6.493], [-0.001, 2.334, 6.493], [-0.001, 7.003, 6.493], [-0.001, 11.671, 6.493], [-3.498, 4.668, 7.821], [-3.498, 9.337, 7.821], [-8.166, 4.668, 7.821], [1.17, 4.668, 7.821], [1.17, 9.337, 7.821], [-1.171, 4.668, 7.821], [-1.171, 9.336, 7.821], [-5.84, 4.668, 7.821], [-5.84, 9.336, 7.821], [3.497, 9.336, 7.821], [-2.335, 7.002, 7.857], [-2.335, 11.671, 7.857], [-7.003, 7.002, 7.857], [2.334, 7.002, 7.857], [-2.335, 2.334, 7.857], [-4.668, 7.003, 8.978], [-4.668, 11.671, 8.978], [0.0, 2.334, 8.978], [0.0, 7.003, 8.978], [-4.668, 2.334, 8.978], [-2.339, 8.158, 10.122], [-7.005, 3.503, 10.149], [-7.016, 8.156, 10.125], [2.331, 8.161, 10.154], [-2.34, 3.496, 10.149], [-2.339, 5.841, 10.156], [-2.338, 10.503, 10.112], [-7.011, 5.841, 10.162], [2.32, 5.835, 10.113], [-2.339, 1.173, 10.158], [-4.67, 4.655, 10.172], [-4.676, 9.33, 10.07], [-0.008, 0.015, 10.159], [-0.019, 4.66, 10.152], [-0.004, 9.328, 10.151], [-4.683, 6.973, 11.384], [-4.677, 11.698, 11.363], [-0.027, 2.331, 11.436], [-0.014, 7.002, 11.408], [-4.67, 2.314, 11.398], [-3.546, 4.674, 12.542], [-3.561, 9.34, 12.319], [-8.213, 4.655, 12.488], [1.174, 4.658, 12.421], [1.117, 9.296, 12.506], [-1.13, 4.684, 12.526], [-1.194, 9.341, 12.445], [-5.806, 4.686, 12.504], [-5.81, 9.334, 12.31], [3.513, 9.323, 12.501], [-2.352, 7.019, 12.395], [-2.34, 11.641, 12.349], [-7.022, 7.015, 12.404], [2.328, 6.969, 12.386], [-2.355, 2.34, 12.382], [-4.684, 7.362, 13.714], [-4.683, 11.397, 13.686], [-0.159, 2.366, 13.793], [-0.014, 6.893, 13.711], [-4.597, 2.397, 13.693], [-4.598, 13.985, 15.002], [-4.646, 11.591, 16.295], [-1.442, 18.779, 14.989], [-2.394, 15.829, 14.86], [-6.916, 17.82, 15.045], [-7.114, 15.114, 14.838], [-7.043, 12.281, 14.888], [-4.219, 18.653, 15.004], [-9.477, 18.863, 15.07], [-9.679, 16.189, 16.238], [-9.617, 13.841, 14.951], [-7.032, 20.573, 14.928], [-2.36, 12.446, 14.676], [-12.422, 14.088, 14.963], [-9.41, 21.386, 16.35], [-4.667, 16.332, 16.523], [-3.866, 13.697, 17.82], [-5.026, 9.567, 17.924], [-2.272, 16.065, 17.823], [-5.62, 18.563, 17.813], [-6.428, 14.658, 17.722], [-6.964, 12.016, 17.86], [-2.994, 18.715, 17.6], [-7.99, 19.784, 17.93], [-7.801, 16.972, 17.884], [-9.13, 14.064, 17.922], [-4.75, 20.918, 16.558], [-10.377, 18.338, 17.777], [-11.764, 15.765, 17.888], [-11.711, 13.019, 17.702], [-2.275, 17.252, 20.258], [-2.897, 14.451, 20.258], [-3.52, 11.65, 20.258], [-4.142, 8.849, 20.258], [-4.454, 19.119, 20.258], [-5.076, 16.318, 20.258], [-5.698, 13.517, 20.258], [-6.321, 10.716, 20.258], [-6.632, 20.987, 20.258], [-7.255, 18.186, 20.258], [-7.877, 15.385, 20.258], [-8.5, 12.584, 20.258], [-9.433, 20.053, 20.258], [-10.056, 17.252, 20.258], [-10.678, 14.451, 20.258], [-4.557, 14.762, 22.625], [-5.18, 11.961, 22.625], [-1.134, 18.497, 22.625], [-1.756, 15.696, 22.625], [-6.736, 16.63, 22.625], [-7.358, 13.828, 22.625], [-7.981, 11.027, 22.625], [-3.935, 17.563, 22.625], [-8.914, 18.497, 22.625], [-9.537, 15.696, 22.625], [-10.159, 12.895, 22.625], [-6.114, 19.431, 22.625], [-2.379, 12.895, 22.625], [-12.338, 14.762, 22.625], [-8.292, 21.298, 22.625]]}, "work_of_adhesion_is_capped": "The calculated work to part is larger than the metal's own work of cohesion, so the work of adhesion is the latter. The work to part is the interface's, and a margin of under about 0.1 J/m² doesn't settle which would break first.", "notes_on_the_results": {"warnings": ["The first layer's atoms have moved sideways against one another by 0.9 Å in rms, so that layer has turned or rearranged under the rest of the film, and the results are for that structure. In PET-MAD this placing takes 2.63 J/m² to part, against a median of 2.67 for all 16.", "The ceramic's top, from which the height is taken, is at its highest V, and 0.22 Å above the bare face's. Of the atoms in its outer 1 Å, 5 of 5 V have risen by 0.12 to 0.22 Å.", "Relaxed from where they part, the two sides would give 3.56 J/m². The work to part is less, since a side lies lower when it's relaxed as it was first made."]}, "run_times": ["search of a film's placings with PET-MAD (140 atoms): 349 s on 16 vCPUs (AMD EPYC).", "r²SCAN+rVV10 relaxation of a slab, 7 runs (60 to 140 atoms): 58 to 4,927 s each on 16 vCPUs (AMD EPYC, Intel Xeon)."]}